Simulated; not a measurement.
{"formula": "C11H12F2O4", "space_group": "C2", "property": "effective masses", "method": {"name": "r²SCAN+rVV10 without spin–orbit coupling or phonons, as the bare bands' conductivity masses, averaged over each edge's carriers at 300 K", "program": "The DFT code and BoltzTraP2 26.3.1"}, "notes": ["A carrier's mass is the harmonic mean over directions.", "The distance to the next band is the least at one k-point, among the states within 0.1 eV of the edge.", "Values are capped at 50 mₑ. A heavier mass is only rough, and the interpolation's noise can make it far too light.", "Coordinates of k are in the reciprocal axes of the conventional cell.", "The remaining notes are on the crystal's structure and ground state.", "In a crystal of molecules, the gap in r²SCAN+rVV10 was typically 35 to 45% narrower than by G₀W₀ in our tests."], "values": {"electron_mass_mₑ": 4.1, "electron_masses_by_direction_mₑ": {"along b": 2.1, "along a": 3.7, "normal to the ab plane": "over 50"}, "electron_density_of_states_mass_mₑ": 3.8, "effective_density_of_conduction_states_at_300_K_per_cm3": 1.8e+20, "conduction_bottom_at": "zone-boundary point k = (1, 0, 0)", "distance_to_the_next_conduction_band_eV": 0.17, "hole_mass_mₑ": 4.3, "hole_masses_by_direction_mₑ": {"along b": 1.5, "along c": 33, "normal to the bc plane": "over 50"}, "hole_density_of_states_mass_mₑ": 6.7, "effective_density_of_valence_states_at_300_K_per_cm3": 4.4e+20, "valence_top_at": "zone-boundary point k = (0.5, 0.5, 0)", "distance_to_the_next_valence_band_eV": 0.03}, "structure": {"cell": {"a": 14.465, "b": 4.57, "c": 15.528, "beta": 99.29}, "sites": [["C", "4c", 0.0328, 0, 0.3918], ["C", "4c", 0.0457, 0.7933, 0.33], ["C", "4c", 0.0894, 0.6013, 0.1434], ["C", "4c", 0.1122, 0.1464, 0.4316], ["C", "4c", 0.1317, 0.7314, 0.3051], ["C", "4c", 0.1374, 0.5077, 0.2348], ["C", "4c", 0.1526, 0.1997, 0.8415], ["C", "4c", 0.1701, 0.7529, 0.1088], ["C", "4c", 0.2003, 0.0911, 0.4118], ["C", "4c", 0.209, 0.8831, 0.3482], ["C", "4c", 0.2478, 0.0526, 0.8562], ["H", "4c", -0.0038, 0.3271, 0.0838], ["H", "4c", 0.0358, 0.0449, 0.592], ["H", "4c", 0.0298, 0.7477, 0.1449], ["H", "4c", 0.101, 0.0548, 0.8034], ["H", "4c", 0.1058, 0.3024, 0.2517], ["H", "4c", 0.1326, 0.1039, 0.9619], ["H", "4c", 0.1422, 0.5968, 0.9895], ["H", "4c", 0.1559, 0.4026, 0.8049], ["H", "4c", 0.1808, 0.9703, 0.1378], ["H", "4c", 0.2228, 0.337, 0.6688], ["H", "4c", 0.253, 0.3668, 0.099], ["H", "4c", 0.2397, 0.7099, 0.555], ["O", "4c", 0.0642, 0.3541, 0.0905], ["O", "4c", 0.1235, 0.2752, 0.9224], ["O", "4c", 0.1554, 0.7881, 0.0176], ["O", "4c", 0.2332, 0.4501, 0.2265], ["F", "4c", 0.0302, 0.6407, 0.7083], ["F", "4c", 0.1024, 0.3513, 0.4921]], "relaxed_in": "r²SCAN+rVV10", "starting_structure": "a measured one from the Crystallography Open Database"}, "ground_state": {"method": "r²SCAN+rVV10", "program": "dft", "energy_above_hull_meV_per_atom": 261, "magnetic_order": "none"}, "notes_on_the_results": {"notes": ["Electrons, whose edge lies at the zone-boundary point k = (1, 0, 0): 2.15 mₑ along b, 3.70 along a and 5000 normal to the ab plane, with a harmonic mean of 4.08. Their density-of-states mass, with all bands and valleys, is 3.78 mₑ. At the edge's own wavevector, the next band lies 0.35 eV higher. Among the states within 0.1 eV of the edge, that vertical distance falls to about 0.17 eV.", "Holes, whose edge lies at the zone-boundary point k = (0.5, 0.5, 0): 1.50 mₑ along b, 32.7 along c and 550 normal to the bc plane, with a harmonic mean of 4.29. Their density-of-states mass, with all bands and valleys, is 6.74 mₑ. At the edge's own wavevector, the next band lies 0.07 eV lower. Among the states within 0.1 eV of the edge, that vertical distance falls to about 0.03 eV."], "on_the_method": {"known_error": "We have no test on crystals of molecules or on bands as narrow as its electrons' and holes', whose masses depend strongly on the functional, and whose real carriers often hop as small polarons."}}, "run_times": {"this_property": ["r²SCAN+rVV10 single point with band energies, 4 runs (58 atoms, 25 k-points): from 32 s (bands at 35 k-points) to 3.3 min (bands at 320 k-points) on 16 vCPUs (Intel Xeon), summing to 6.7 min.", "BoltzTraP2, band interpolation and Boltzmann transport (58 atoms, 6 bands, 178 irreducible k-points): 4 s on 4 vCPUs (AMD EPYC).", "Together these used 1.8 vCPU-hours."]}}